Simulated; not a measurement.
{"formula": "Rb2LiIrF6", "space_group": "Fm-3m", "property": "spin–orbit splittings at the band edges", "method": {"name": "r²SCAN with spin–orbit coupling", "program": "dft", "known_error": "In our tests on 11 semiconductors with no atom heavier than tellurium, r²SCAN's split-off energies were typically 5% under the measured ones (in Carrier and Wei, arXiv:cond-mat/0403409), while its gaps are usually too narrow, and its spin splittings have had only one test against measurement (Sakano et al., arXiv:1205.3005)."}, "notes": ["The bands, and so the gap, were made self-consistent with spin–orbit coupling, with no atom moved.", "The crystal has an inversion, which with time reversal keeps every level twofold, so no band's spins are split.", "The remaining notes are on the crystal's structure and ground state.", "In our tests on compounds of Rh, Ir, Pd, Pt or Au with oxygen or a halogen, the gap in r²SCAN was typically 30 to 50% narrower than HSE06's, which may itself be too wide.", "With spin–orbit coupling a gap in r²SCAN is usually too narrow, so it needn't be nearer the real one than the gap without."], "values": {"r²SCAN_gap_without_the_coupling_eV": 2.86, "r²SCAN_gap_with_the_coupling_eV": 2.59, "valence_top_at": "X", "conduction_bottom_at": "X", "valence_split_off_energy_eV": 0.74, "valence_spin_splitting_meV": 0, "valence_spin_splitting_coefficient_α_eV_Å": 0, "conduction_spin_splitting_meV": 0, "conduction_spin_splitting_coefficient_α_eV_Å": 0}, "structure": {"cell": {"a": 8.245}, "sites": [["Rb", "8c", 0.25, 0.25, 0.25], ["Li", "4a", 0, 0, 0], ["Ir", "4b", 0.5, 0.5, 0.5], ["F", "24e", 0.2544, 0, 0]], "relaxed_in": "r²SCAN", "starting_structure": "a calculated one from the Materials Project"}, "ground_state": {"method": "r²SCAN", "program": "dft", "energy_above_hull_meV_per_atom": 8, "magnetic_order": "none"}, "notes_on_the_results": {"notes": ["Without the coupling, the valence edge at W has three levels within 127 meV. With it, the second pair of levels there lies 715 meV lower than the first, and the third 790 meV lower. That fits one threefold level which the crystal field has split, with a split-off energy of 745 meV, though the levels' orbitals weren't examined. The coupling has the reverse of its sign in p orbitals, so papers often give this energy a minus sign.", "Without the coupling, the conduction edge isn't a threefold level that lies clear of the other bands, so it gets no split-off energy."]}, "run_times": {"this_property": ["r²SCAN+SOC single point with band energies (10 atoms, 4×4×4 k-mesh, with a search for the band edges over many further k-points): 8 s on 16 vCPUs (Intel Xeon)."]}}